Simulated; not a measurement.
{"formula": "InBr3", "space_group": "C2/m", "property": "relaxed structure and ground state", "method": {"name": "vdW-DF2", "program": "VASP 6.6.1", "in_general": "The crystal is relaxed with density functional theory in VASP, a plane-wave PAW code, using vdW-DF2, a nonlocal van der Waals functional, with spin. DFT starts from a learned potential's guess (PET-MAD or PET-OMat) where that lies near the starting structure, and from the starting structure too where the guess goes far. A few collinear magnetic orders are tried wherever a moment survives, and the relaxation keeps the starting symmetry unless such an order lowers it. All this is at 0 K, for perfectly ordered crystals, without zero-point energy, spin–orbit coupling or a Hubbard U. VASP gives the energies, forces and stresses, and our own optimiser moves the atoms and the cell, with the stress corrected for the finite cutoff."}, "structure": {"cell": {"a": 7.025, "b": 12.151, "c": 6.891, "beta": 109.37}, "sites": [["In", "4g", 0, 0.1666, 0], ["Br", "4i", 0.2312, 0, 0.2502], ["Br", "8j", 0.2468, 0.1732, 0.7544]], "relaxed_in": "vdW-DF2", "starting_structure": "a measured one from the Crystallography Open Database", "before_relaxation": {"space_group": "C2/m", "cell": {"a": 6.646, "b": 11.641, "c": 6.633, "beta": 108.99}, "sites": [["In", "4g", 0, 0.1666, 0], ["Br", "4i", 0.2309, 0, 0.2462], ["Br", "8j", 0.2466, 0.1746, 0.7579]]}}, "values": {"volume_Å3_per_atom": 34.68, "density_g_per_cm3": 4.24, "formation_energy_eV_per_atom": -0.798, "band_gap_eV": 1.68, "least_direct_gap_eV": 1.76, "magnetic_order": "none"}, "measured": ["Measured at an unlisted temperature: a = 6.646 Å, b = 11.641 Å, c = 6.633 Å and β = 108.99° (Staffel and Meyer, Zeitschrift für anorganische und allgemeine Chemie 563, 27, 1988; COD 1539511). The relaxed volume is 14.4% larger. In the measured cell, the relaxed fractional coordinates put every atom within 0.03 Å of its measured place."], "notes_on_the_results": {"notes": ["Relaxed InBr₃: space group C2/m, 8 atoms in the primitive cell, 34.68 Å³ per atom, 4.24 g/cm³", "Neighbours: In has 6 Br at 2.80 Å [InBr₆ octahedron]. Br1 has 2 In at 2.80 Å (93° apart). Br2 has 2 In at 2.80 Å (93° apart).", "The strongest bonds, judged by their lengths, form layers, and the shortest contact between those is Br–Br at 3.99 Å.", "DFT ends in this structure both from the starting structure and from a learned potential's guess.", "Formation energy: −0.798 eV per atom, from tetragonal In (space group I4/mmm) and solid Br₂ (space group Cmce).", "Magnetism: no moments survive from a start with parallel spins.", "Band gap (vdW-DF2): 1.68 eV, indirect, from the zone-boundary point k = (0, 1, 0) to Γ. The least direct gap is 1.76 eV, at Γ. Here k is in the reciprocal axes of the conventional cell."]}, "run_times": {"this_calculation": ["VASP, vdW-DF2 single point, 2 runs (8 atoms, 3×3×3 k-mesh, spin-polarised, light settings): 49 to 64 s each on 16 vCPUs (AMD EPYC).", "The learned potential PET-OMat, finite-difference Hessian to precondition DFT's relaxation, 3 runs (8 atoms): 7 to 14 s each on 4 vCPUs (AMD EPYC), summing to 29 s.", "VASP, vdW-DF2 relaxation, 3 runs (8 atoms): from 95 s (18 k-points, 5 steps) to 3.9 min (80 k-points, 3 steps) on 16 vCPUs (AMD EPYC), summing to 8.4 min.", "VASP, vdW-DF2 single point with band energies (8 atoms, 36 k-points, bands at 82 k-points): 1.9 min on 16 vCPUs (AMD EPYC).", "Together these used 3.3 vCPU-hours."]}}